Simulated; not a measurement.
{"formula": "HfRuPt2", "space_group": "P4/mmm", "property": "orbital make-up of the electronic states", "method": {"name": "r²SCAN, with Löwdin's projections of the states", "program": "our DFT code", "known_error": "In our tests on 61 crystals, our DFT code and VASP agreed within 0.05 eV on a centre and 1 point on a share nine times in ten, but another choice of orbitals often changes a share by 10 to 60% of itself, and typically moves a centre by 0.1 eV, or by 0.3 for an early metal's d and 0.7 for a metal's p."}, "notes": ["Our DFT code projects the states on free atoms' orbitals, made orthogonal by Löwdin's method, and our own script averages over energy, so counts and shares are approximate.", "A shell's centre is the mean energy of the middle 80% of its filled states, over all its element's atoms, and its marks are the means around their 10% and 90% points. Its count includes its share of the bonds, so a formally empty shell has one too.", "Energies are from the Fermi level, and states are counted down to −12 eV, or −17 for Hf 5d. A shell may have gaps between its marks, so its centre is a mean and needn't be a level. Weight in a distant band can pull a mark far out, and the centre too.", "Densities of states are of both spins, and are converged to about 5%, except beside narrow peaks and in dips. Those at the Fermi level are averaged over about 0.1 eV, so beside a steep edge they take in its tail.", "The rest of the states lies in shells that aren't named, such as most elements' outer s, or in no orbital, as between the atoms. Most metals' empty p shells aren't projected on, so their neighbours' counts and shares take in part of that weight.", "These states are calculated without spin–orbit coupling, which would split Hf 5d and Pt 5d."], "values": {"filled_shells": {"Hf 5d": {"electrons_per_atom": 3.0, "centre_eV": -3.27, "lower_mark_eV": -6.1, "upper_mark_eV": -0.8}, "Ru 4d": {"electrons_per_atom": 7.4, "centre_eV": -2.12, "lower_mark_eV": -5.2, "upper_mark_eV": -0.4}, "Pt 5d": {"electrons_per_atom": 8.8, "centre_eV": -3.96, "lower_mark_eV": -5.9, "upper_mark_eV": -1.6}}, "states_at_the_fermi_level_per_eV_per_atom": 0.59, "mean_states_per_eV_per_atom_in_ranges_from_the_fermi_level": {"−1.5 to 0 eV": 0.94, "−0.3 to 0 eV": 0.75, "0 to 0.3 eV": 0.6, "0 to 1.5 eV": 0.33}, "shares_at_the_fermi_level_percent": {"Ru 4d": 45, "Pt 5d": 36, "Hf 5d": 8, "the rest": 11}, "states_at_the_fermi_level_per_eV_per_atom_of_its_element": {"Hf 5d": 0.19, "Ru 4d": 1.06, "Pt 5d": 0.42}}, "structure": {"cell": {"a": 3.914, "c": 4.079}, "sites": [["Hf", "1a", 0, 0, 0], ["Ru", "1c", 0.5, 0.5, 0], ["Pt", "2e", 0, 0.5, 0.5]], "relaxed_in": "r²SCAN", "starting_structure": "a calculated one from the Alexandria database"}, "ground_state": {"method": "r²SCAN", "program": "our DFT code", "energy_above_hull_meV_per_atom": 35, "magnetic_order": "none"}, "notes_on_the_results": {"notes": ["Within 1.5 eV of the Fermi level the density of states, per eV and atom and averaged over about 0.1 eV, is highest (1.17) at −1.10 eV. Within 1.5 eV of the Fermi level it is lowest (0.049) at +1.40 eV."]}, "run_times": {"this_property": ["Our DFT code, r²SCAN single point with density of states (4 atoms, 9×9×9 k-mesh, 4,624-point k-mesh for the density of states): 23 s on 4 vCPUs (AMD EPYC)."]}}